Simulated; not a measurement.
{"formula": "CeAgCd2", "space_group": "Fm-3m", "property": "magnetic moments under pressure", "method": {"name": "r²SCAN, from cells of slightly less and more volume with the shape and atoms relaxed, at 0 K", "program": "dft", "known_error": "In our tests of r²SCAN on three strongly magnetic metals, the net moment's fall with pressure was within 12% of the measured one in two of them, but three times too small in YFe₂, and in 29 crystals whose d ln m/d ln V was 1 or more, another meta-GGA found no magnetic order in half, and typically differed by a factor of two in the rest."}, "notes": ["The remaining notes are on the crystal's structure and ground state.", "A real form can lie above another if it is made at high pressure or temperature. DFT can also misrank two forms, as r²SCAN puts rutile above anatase, and hcp Co above bcc.", "r²SCAN leaves the 4f electron of trivalent Ce at the Fermi level, which can make an insulator a metal. A partly filled 4f shell has several states in r²SCAN, and a calculation can end in one that is up to 0.1 eV per atom above the lowest.", "r²SCAN can give a metal moments that are too large, or that the real one lacks, and can choose the wrong order."], "caution": "Some of these results are doubtful; see the notes after them.", "structure": {"cell": {"a": 7.205}, "sites": [["Ce", "4a", 0, 0, 0], ["Ag", "4b", 0.5, 0.5, 0.5], ["Cd", "8c", 0.25, 0.25, 0.25]], "relaxed_in": "r²SCAN", "starting_structure": "a calculated one from the Materials Project"}, "values": {"log_moment_slope_with_log_volume": null, "hydrostatic_bulk_modulus_GPa": null}, "ground_state": {"method": "r²SCAN", "program": "dft", "energy_above_hull_meV_per_atom": 65, "magnetic_order": "antiferromagnetic", "kind_of_order_is_decided_in_this_method": false}, "notes_on_the_results": {"notes": ["Under pressure the energy jumps in a strained cell, as it does where the electrons end in another state, so no slope is given.", "Its elastic constants didn't settle whether the structure is mechanically stable, and these results are for it with its symmetry kept.", "The remaining notes are on the crystal's structure and ground state.", "The crystal lies 65 meV per atom above another structure of this formula, one from Alexandria in space group Cmcm.", "The magnetic order is undecided, since the lowest states are too close to rank with confidence."]}, "run_times": {"this_property": ["r²SCAN relaxation in a fixed cell, 7 runs (16 atoms, 245 k-points, spin-polarised, 1 step): 65 s to 5.6 min each on 16 vCPUs (AMD EPYC), summing to 17 min."]}}